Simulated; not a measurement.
{"material": "amorphous SiO₂/largely crystalline HfO₂ with an oxide layer of 75% Na and 25% In", "family": "dipole layers between amorphous silica and largely crystalline hafnia", "design": {"dopant": "In", "codopant": "Na", "share": 75}, "added_cations_1e14_per_cm2": {"In": 1.81, "Na": 5.44}, "method": "Learned potentials made this structure. NEP89 quenched the two films, and PET-MAD relaxed them, and then, with every mass set to 25 u, melted the middle of the stack at 5000 K, held it at 3200 K for 4.5 ps, cooled it to 1400 K in 9 ps and then to 100 K, and relaxed it. r²SCAN at 500 eV (PAW, Γ point, dipole correction) then relaxed it for up to 12 steps, towards 0.12 eV/Å. Atoms tagged 0 stayed where the potentials put them, and those tagged 2 moved as one body. The undoped stacks' and crystalline oxides' values were calculated beforehand in the DFT code, with the same PAW files. A threshold shift is the vacuum step of a blank, which is the same stack with a layer of HfO₂, less this stack's.", "check_against_measurements": "This method missed its check: for six elements, differences between mean shifts were 0.32 V off, where 0.25 was allowed and predicting no change gives 0.44. That supports a large change's direction, and not its size. The other quantities are unchecked. No measured shift was compared for In. No measured shift was compared for Na.", "limits": "There is no silicon channel, gate metal or fixed charge, and the layer was put at the interface by hand. The potentials have no explicit long-range electrostatics. PET-MAD's energies favour large dipoles more than r²SCAN's do, so it probably exaggerates differences between layers. The slab's free faces can set its gap. The melt's height is fixed by an assumed volume for each oxide, which the added thickness mostly repeats.", "note": "This is one small glass. Its step scatters from glass to glass by 0.6 to 1.2 V, depending on the layer, so only the mean of many is a prediction. A state's shares are as the DFT code divides it among the atoms, and another division would give other shares.", "zero_of_the_shifts": "The blank only adds HfO₂ to HfO₂, which should shift nothing, yet its vacuum step lies 0.26 ± 0.05 V from that of the stack with no layer, for an unknown cause. So the zero of these shifts is unsure by about that much, and those from the blank were mostly more negative than the measured ones.", "threshold_shift_of_all_cells_V": {"mean": -1.382, "standard_error": 0.087, "cells": 126, "mean_from_the_stack_with_no_layer": -1.115}, "r2SCAN": {"vacuum_step_hafnia_less_silica_eV": 0.1, "slab_gap_eV": 3.886, "highest_filled_state_shares": {"O": 0.95, "Si": 0.0, "Hf": 0.04, "Na": 0.0, "In": 0.0}, "lowest_empty_state_shares": {"O": 0.6, "Si": 0.11, "Hf": 0.06, "Na": 0.08, "In": 0.15}, "threshold_shift_V": -1.488, "largest_force_left_eV_per_angstrom": 0.106, "dopants": {"In": {"effective_coordination_number": 4.36, "oxygen_bond_angstrom": 2.092, "share_of_its_oxygens_on_Si": 0.22, "share_of_its_oxygens_on_Hf": 0.78}, "Na": {"effective_coordination_number": 3.83, "oxygen_bond_angstrom": 2.38, "share_of_its_oxygens_on_Si": 0.52, "share_of_its_oxygens_on_Hf": 0.52}}, "Si_O_Si_bridges": 44, "oxygens_on_one_Si": 8, "O_O_bonds": 0}, "structure_from_the_learned_potentials": {"cell_angstrom": [10.5, 10.5, 28.0], "elements": "O O O Si O O Si Si O O O O O O Si O O Si Si O O O Si O O Si Si Si Si O O O Si Si O O O O O O O O O Si O Si O O O O O O Si Si Si O Si O Si O Si O O Si O Si Si O O O O O O O Hf O O O Hf O O O Hf O O O O Hf Hf Hf O Hf Hf Hf O Hf Hf O Hf O Hf Hf O O O Hf Hf O O O O O Hf O O O Hf O O O Hf Hf O Hf O Hf Hf O O O O O O O O O Hf O O O O O O O Na O Na Na Na In In O O O O Na O Na", "tags": "00101011101100111000011000001111010101111000110011001100011111110000110021212221121112122211212111211121221221111212221222212111111222112222121211111111111111", "positions_angstrom": [[1.993, 1.491, 8.733], [4.124, 2.274, 7.336], [1.172, 10.485, 11.315], [9.264, 4.665, 5.812], [8.459, 8.88, 9.908], [5.684, 2.677, 5.305], [4.688, 9.724, 9.367], [4.268, 4.793, 12.658], [8.184, 0.9, 10.132], [8.797, 4.752, 7.367], [9.31, 0.262, 12.498], [1.29, 5.762, 9.49], [2.145, 7.383, 7.797], [10.11, 0.345, 8.489], [7.342, 5.587, 12.106], [0.815, 8.292, 9.91], [3.135, 3.648, 9.658], [0.971, 0.713, 7.726], [4.201, 2.12, 5.731], [4.209, 0.537, 5.369], [8.827, 8.846, 5.822], [6.803, 1.451, 12.241], [8.698, 10.288, 9.074], [0.707, 1.694, 6.443], [6.186, 9.282, 5.801], [2.077, 8.446, 6.564], [9.853, 7.606, 6.132], [4.667, 9.713, 6.189], [5.738, 0.225, 11.918], [5.793, 4.894, 11.908], [8.72, 5.124, 11.283], [6.664, 4.449, 9.143], [0.854, 7.152, 8.761], [9.56, 3.819, 10.828], [7.365, 2.613, 7.436], [3.108, 5.299, 11.51], [4.688, 10.034, 7.778], [3.213, 9.322, 9.878], [2.992, 8.46, 14.745], [2.326, 8.3, 12.124], [6.73, 9.439, 11.871], [10.065, 7.369, 7.758], [2.804, 2.816, 5.158], [7.881, 3.848, 8.354], [5.186, 0.459, 10.352], [8.356, 1.279, 11.698], [1.689, 9.894, 7.168], [1.978, 3.761, 7.435], [0.695, 3.952, 11.072], [7.758, 5.555, 13.621], [3.549, 8.567, 5.888], [7.71, 10.076, 7.825], [1.892, 9.126, 10.806], [2.036, 4.671, 10.449], [2.926, 2.761, 8.304], [8.186, 3.61, 5.139], [1.425, 3.113, 6.049], [5.758, 8.493, 9.639], [0.441, 0.366, 12.756], [1.101, 6.984, 14.09], [7.079, 8.441, 10.654], [7.073, 6.974, 11.26], [9.031, 2.72, 11.902], [1.778, 8.386, 13.666], [9.304, 6.249, 5.396], [7.235, 2.443, 5.814], [7.643, 9.903, 6.214], [7.726, 0.898, 5.523], [9.133, 3.357, 9.357], [4.175, 5.747, 13.946], [0.268, 4.088, 5.479], [0.856, 7.983, 5.58], [8.282, 4.822, 22.808], [1.775, 8.44, 18.504], [1.738, 3.069, 22.432], [3.983, 6.441, 17.02], [8.28, 1.323, 22.804], [0.266, 10.071, 21.047], [9.653, 8.32, 21.334], [1.726, 1.088, 18.614], [9.521, 10.254, 17.099], [0.264, 3.072, 21.045], [5.343, 8.129, 17.324], [9.242, 3.205, 17.122], [9.394, 4.818, 19.213], [2.989, 10.077, 20.849], [4.223, 8.179, 19.167], [1.738, 10.07, 22.435], [1.739, 6.569, 22.428], [6.989, 6.57, 22.436], [6.545, 3.24, 17.094], [2.676, 3.026, 18.698], [4.404, 8.322, 21.331], [2.934, 10.013, 18.781], [3.033, 8.322, 22.801], [8.367, 10.058, 18.71], [8.087, 6.604, 18.647], [7.002, 8.587, 18.331], [6.985, 3.07, 22.433], [6.535, 6.427, 17.166], [7.984, 3.044, 18.68], [0.107, 4.796, 17.576], [0.59, 1.321, 22.861], [9.339, 8.266, 19.225], [3.033, 4.82, 22.799], [9.652, 1.32, 21.333], [4.398, 10.154, 14.941], [5.841, 8.324, 22.861], [5.514, 3.069, 21.043], [4.174, 1.395, 19.176], [0.87, 1.775, 13.316], [4.576, 0.049, 12.963], [5.315, 1.538, 17.332], [2.991, 6.572, 20.845], [1.288, 3.127, 17.176], [5.517, 6.572, 21.046], [4.4, 1.32, 21.333], [0.592, 4.823, 22.858], [9.251, 6.295, 17.086], [8.24, 10.071, 20.85], [6.988, 10.07, 22.433], [9.65, 4.821, 21.334], [8.283, 8.32, 22.806], [5.412, 4.818, 17.695], [0.592, 8.318, 22.859], [2.653, 6.606, 18.684], [2.613, 6.157, 15.223], [1.453, 6.266, 16.938], [1.593, 4.84, 19.027], [2.996, 0.988, 15.396], [6.958, 1.137, 18.458], [8.239, 6.57, 20.85], [0.267, 6.57, 21.039], [5.84, 4.82, 22.858], [9.373, 1.418, 19.242], [1.794, 4.456, 14.772], [4.404, 4.82, 21.329], [5.838, 1.32, 22.859], [2.986, 3.066, 20.846], [3.031, 1.322, 22.809], [4.116, 4.88, 19.217], [8.236, 3.074, 20.849], [4.05, 3.218, 17.218], [5.519, 10.072, 21.04], [0.084, 8.211, 17.03], [5.668, 8.615, 15.473], [7.037, 2.817, 14.778], [7.352, 7.066, 15.115], [5.546, 2.964, 10.482], [2.504, 2.594, 14.284], [0.061, 1.468, 17.373], [0.753, 9.63, 13.777], [6.89, 4.811, 19.064], [4.013, 3.233, 12.945], [4.322, 10.033, 17.252], [10.196, 5.232, 13.67], [5.8, 1.007, 15.506], [5.323, 6.063, 9.728]]}, "structure_after_r2SCAN": {"cell_angstrom": [10.5, 10.5, 28.0], "elements": "O O O Si O O Si Si O O O O O O Si O O Si Si O O O Si O O Si Si Si Si O O O Si Si O O O O O O O O O Si O Si O O O O O O Si Si Si O Si O Si O Si O O Si O Si Si O O O O O O O Hf O O O Hf O O O Hf O O O O Hf Hf Hf O Hf Hf Hf O Hf Hf O Hf O Hf Hf O O O Hf Hf O O O O O Hf O O O Hf O O O Hf Hf O Hf O Hf Hf O O O O O O O O O Hf O O O O O O O Na O Na Na Na In In O O O O Na O Na", "tags": "00101011101100111000011000001111010101111000110011001100011111110000110021212221121112122211212111211121221221111212221222212111111222112222121211111111111111", "positions_angstrom": [[1.993, 1.491, 8.733], [4.124, 2.274, 7.336], [1.174, 10.509, 11.297], [9.264, 4.665, 5.812], [8.464, 8.867, 9.893], [5.684, 2.677, 5.305], [4.699, 9.719, 9.36], [4.295, 4.724, 12.614], [8.181, 0.9, 10.118], [8.797, 4.752, 7.367], [9.305, 0.264, 12.473], [1.291, 5.776, 9.506], [2.145, 7.383, 7.797], [10.11, 0.345, 8.489], [7.341, 5.539, 12.044], [0.81, 8.33, 9.867], [3.142, 3.655, 9.643], [0.971, 0.713, 7.726], [4.201, 2.12, 5.731], [4.209, 0.537, 5.369], [8.827, 8.846, 5.822], [6.793, 1.456, 12.216], [8.699, 10.283, 9.075], [0.707, 1.694, 6.443], [6.186, 9.282, 5.801], [2.077, 8.446, 6.564], [9.853, 7.606, 6.132], [4.667, 9.713, 6.189], [5.744, 0.224, 11.866], [5.799, 4.843, 11.823], [8.728, 5.128, 11.201], [6.666, 4.466, 9.126], [0.854, 7.152, 8.761], [9.563, 3.808, 10.796], [7.365, 2.613, 7.436], [3.117, 5.274, 11.501], [4.688, 10.034, 7.778], [3.215, 9.349, 9.856], [2.962, 8.378, 14.649], [2.303, 8.28, 12.059], [6.752, 9.451, 11.835], [10.065, 7.369, 7.758], [2.804, 2.816, 5.158], [7.881, 3.848, 8.354], [5.23, 0.47, 10.291], [8.351, 1.28, 11.684], [1.689, 9.894, 7.168], [1.978, 3.761, 7.435], [0.697, 3.921, 11.028], [7.759, 5.44, 13.555], [3.549, 8.567, 5.888], [7.71, 10.076, 7.825], [1.887, 9.153, 10.775], [2.04, 4.664, 10.447], [2.926, 2.761, 8.304], [8.186, 3.61, 5.139], [1.425, 3.113, 6.049], [5.757, 8.477, 9.629], [0.434, 0.364, 12.744], [1.055, 6.935, 13.979], [7.083, 8.424, 10.641], [7.072, 6.963, 11.26], [9.017, 2.728, 11.879], [1.73, 8.337, 13.588], [9.304, 6.249, 5.396], [7.235, 2.443, 5.814], [7.643, 9.903, 6.214], [7.726, 0.898, 5.523], [9.132, 3.33, 9.331], [4.264, 5.688, 13.888], [0.268, 4.088, 5.479], [0.856, 7.983, 5.58], [8.379, 4.712, 22.564], [1.87, 8.341, 18.297], [1.835, 2.959, 22.188], [4.061, 6.349, 16.804], [8.377, 1.213, 22.559], [0.364, 9.96, 20.802], [9.75, 8.21, 21.089], [1.818, 0.992, 18.382], [9.606, 10.138, 16.837], [0.362, 2.962, 20.8], [5.431, 8.023, 17.099], [9.361, 3.087, 16.873], [9.495, 4.703, 18.958], [3.086, 9.967, 20.604], [4.32, 8.079, 18.932], [1.836, 9.96, 22.19], [1.836, 6.459, 22.184], [7.086, 6.46, 22.192], [6.655, 3.126, 16.867], [2.784, 2.924, 18.458], [4.502, 8.212, 21.086], [3.011, 9.913, 18.552], [3.13, 8.212, 22.556], [8.479, 9.948, 18.466], [8.191, 6.5, 18.398], [7.113, 8.5, 18.055], [7.082, 2.96, 22.188], [6.626, 6.336, 16.948], [8.102, 2.937, 18.436], [0.212, 4.683, 17.333], [0.687, 1.211, 22.616], [9.438, 8.151, 18.973], [3.13, 4.71, 22.554], [9.75, 1.21, 21.088], [4.41, 10.067, 14.804], [5.939, 8.214, 22.616], [5.612, 2.959, 20.798], [4.271, 1.302, 18.932], [0.855, 1.755, 13.351], [4.523, -0.002, 12.82], [5.429, 1.439, 17.133], [3.088, 6.462, 20.6], [1.416, 3.011, 16.893], [5.614, 6.462, 20.802], [4.497, 1.21, 21.088], [0.689, 4.713, 22.614], [9.34, 6.173, 16.829], [8.338, 9.961, 20.605], [7.085, 9.96, 22.188], [9.748, 4.711, 21.089], [8.38, 8.21, 22.562], [5.524, 4.716, 17.457], [0.689, 8.208, 22.615], [2.749, 6.503, 18.48], [2.655, 6.138, 15.076], [1.528, 6.2, 16.774], [1.69, 4.706, 18.784], [2.951, 0.836, 15.277], [7.072, 1.026, 18.231], [8.336, 6.46, 20.606], [0.364, 6.46, 20.794], [5.938, 4.71, 22.613], [9.493, 1.31, 18.985], [1.79, 4.455, 14.598], [4.501, 4.71, 21.084], [5.936, 1.21, 22.615], [3.083, 2.956, 20.601], [3.128, 1.212, 22.564], [4.214, 4.767, 18.969], [8.334, 2.964, 20.604], [4.151, 3.111, 16.961], [5.616, 9.961, 20.796], [0.179, 8.116, 16.807], [5.7, 8.519, 15.239], [7.026, 2.785, 14.548], [7.532, 7.088, 14.971], [5.552, 2.934, 10.444], [2.508, 2.564, 14.34], [0.175, 1.342, 17.097], [0.718, 9.585, 13.714], [6.989, 4.699, 18.819], [4.022, 3.175, 12.913], [4.425, 9.938, 17.045], [10.182, 5.138, 13.672], [5.807, 0.94, 15.269], [5.291, 6.059, 9.717]]}, "run_times": ["melt and quench of 2 cells with the learned potential PET-MAD, 64 runs (158 atoms): 2,750 to 7,012 s each on 4 vCPUs (AMD EPYC, Intel Xeon).", "r²SCAN relaxation, 126 runs (158 atoms): 117 to 786 s each on 16 vCPUs (AMD EPYC, Intel Xeon).", "HSE06 single point, 4 runs (158 atoms): 365 to 646 s each on 16 vCPUs (AMD EPYC)."]}